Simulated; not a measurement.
{"what": "the C 1s XPS line at a defect", "defect": "a dangling bond on C, backed by three Si (a C adatom over a second-layer C)", "passivant": "H", "place": "0.4 Å into the amorphous SiO₂ from interface 1, the Si face, (0001), of 4H-SiC under SiO₂", "stack": "SiO₂ on the polar faces of 4H-SiC (model 2)", "model": "The clean cell has 280 atoms and is 11.1 × 11.1 Å in the plane. It repeats 15 Å of 4H-SiC and 11 Å of amorphous SiO₂, with no vacuum. In the plane the 4H-SiC has r²SCAN's lattice constant (a = 3.078 Å). The film is one small, fully bonded network of about 2.3 g/cm³, which stands in for the glass. Interface 1 has 11 Si–O bonds to the film, with one C adatom on three Si. Interface 2 has six C–Si and three C–O bonds to the film. The cell is one of 48 networks that were annealed by switching bonds under a model of springs, with eight H atoms on chosen sorts of site. The learned potential PET-MAD relaxed the lowest, and r²SCAN chose among eight for a low energy, a clean gap, a small field in the channel and a usual density. The cell was aged until 47 anneals and pushes with PET-MAD proposed nothing that r²SCAN put 0.01 eV lower. r²SCAN then relaxed its atoms and its period. A real interface has many local structures, and this is only one. The disorder of so small a cell leaves a built-in field of about 0.6 V/nm in the film, in HSE06, which shifts its levels with depth.", "method": "XPS binding energies by ΔSCF in VASP 6.6.1, with plane waves to 420 eV and PAW potentials, in the screened hybrid HSE06, the meta-GGA r²SCAN and the GGA PBEsol, each self-consistent. A binding energy is the total energy with one core electron taken from one atom, less the ground state's, with the atoms held. The valence electrons relax about the hole. The hole is spherical and has no spin, and the other core electrons are frozen, so there are no multiplets, spin–orbit splittings, satellites or widths. The structures were relaxed beforehand in our DFT code's HSE06. The runs have the one k-point (¼, ¼, ¼). The electron leaves the cell, and the hole's periodic images are removed by this study's own solution of Komsa and Pasquarello's model, with the layers' calculated optical permittivities. That leaves a lone hole at its nearest interface, with the thick layer on each side going on for ever, and with any layer of under 8.5 Å between them as it is. No layer has free carriers. The defect has the lowest form that a search found near its site, from starts that were built by rule or proposed by learned potentials. It's named as it was built, and its bonds show what it became. Only a few of the added and near atoms have a hole. Most near ones were picked for a bond to an added atom or for the largest change of their potential in our DFT code, so they aren't typical. Each charge has the spin that a search for lower electronic states found in our DFT code, and keeps it with the hole. Of the charges that stayed at the defect, those given are up to three that HSE06 has lowest as the Fermi level crosses the gap of 4H-SiC, with the one at its top, and the neutral one of a bare O vacancy. None under −4 was tried, and those over +4 only for some impurities and added protons. The defect's own images are removed by that model too, with static permittivities, and its cell is lined up with the clean stack at the far atoms. The PAW files are C, H, O and Si_GW. VASP's warning from BRMIX comes once, as a charged cell's run starts from neutral atoms' densities, and is harmless there. Where mixing didn't settle, a run went on by direct minimisation, and any error from FEXCP is that first try's.", "known_errors": "Against measurements, this study's HSE06 values (r²SCAN's at metals) were off on average by 0.32 eV (28.4%) in 55 shifts of atoms at interfaces or defects (with the right sign in 50 of the 51 of 0.3 eV or more), 0.33 eV (12.1%) in 16 shifts between layers (with the right sign in 16 of the 16 of 0.3 eV or more) and 0.42 eV (42% of a typical shift of 1 eV) in 38 lines counted from another element's or from a metal's Fermi level. Our marks are 25% with nine right signs in ten for each of the first two groups, and 0.5 eV for the third. By those, the first misses. Without GeO₂'s values, whose miss led us to change Ge's PAW file, the first group was 0.29 eV (26.6%) off, and the first misses. 49 more measured values have no calculated one. A measured peak's assignment to a bonding is itself often inferred, and some were measured on another shell, as Ga's and Ge's 3d. As a test of the frozen core, HSE06's shifts between gas molecules were set against all-electron ΔSCF in PySCF: C 1s was, on average over 6 shifts, 0.09 eV (2%) off, mostly too large. In r²SCAN, a cell of twice the area moved six shifts in three clean stacks by up to 0.04 eV (4% of a shift of 1 eV), and a 4 × 4 mesh of k-points by up to 0.01. A shift between two layers includes this model's interface dipole. Its error can only be judged from the band offsets, which have the functional's own error too. In our DFT code's HSE06 its barrier for holes from 4H-SiC into amorphous SiO₂, at its (0001) face, is 0.59 eV (21%) under the median of 4 laboratories' measurements, which span 1.1 eV. Over this study's defects the size checks average 0.02, 0.03 and 0.07 eV at charges 0, ±1 and ±2 (about 9, 3 and 6% of the initial-state changes), though far-reaching forms have none. At ±3 and ±4, where few have one, the correction for the defect's images averages 0.4 eV (25%). No higher charge has one, so those are the least sure. ", "notes": ["With the defect in charge +2, the defect has rebonded, and left the site at which it was built.", "A hole and its periodic images can pull an empty level under the filled ones, and the lowest state then has electrons in that level, which sudden photoemission need not put there. Where that happened or was likely, or the run didn't settle, the value is instead that of the state which direct minimisation reaches from the ground state's orbitals, with no empty bands, of which VASP warns. That is so in PBEsol for C181 in charge +2."], "conventions": "A shift is positive where the binding energy is higher, and counts from a layer's mean line in the clean stack: C 1s from that of the 4H-SiC. A mean line is that of the layer's regular inner atoms, with their mean initial state and the mean screening of up to three of them. A shift's initial-state part is that of the core's Kohn–Sham level in the ground state, and its final-state part is the rest, which comes from how the hole is screened. Each binding energy is calculated as a difference from the same line in a gas, and put on an absolute scale by the measured C 1s at 290.91 eV in CH₄ (as given in Huang, J. Chem. Theory Comput., 20, 7990, 2024). A shift uses no measured value. The valence edge of 4H-SiC is its bulk's, at the layer's middle in the clean stack, in each functional's own bands, and a crystal's includes spin–orbit coupling. Its distance from this cell's last filled level is our DFT code's, with r²SCAN's for PBEsol. A measurement from the Fermi level is higher by that level's height over the edge. An IAO charge is an atom's charge in our DFT code's intrinsic atomic orbitals, in HSE06, without the hole. Atoms keep their numbers in the clean stack. A depth counts from the plane that divides two layers, which an interface's own atoms can lie on either side of. Interface 1 is the Si face, (0001), of 4H-SiC under SiO₂. Interface 2 is the C face, (000-1), of 4H-SiC under SiO₂. Added atoms follow the last. A change is an atom's binding energy with the defect, less its own in the clean stack. Places in Å count from the defect's centre, with z across the layers. In the model of the images the defect is three Gaussian charges of either sign, at that centre and 4 Å above and below it, which add up to its own and are fitted to the far atoms' levels.", "mean_lines_of_the_clean_stack": [{"line": "C 1s", "layer": "4H-SiC", "inner_atoms": 60, "of_which_a_hole_counts_in_the_mean": 1, "shift_eV": "the zero", "C 1s binding energy from the valence edge of 4H-SiC, eV": {"HSE06": 281.5, "r²SCAN": 281.81, "PBEsol": 282.26}, "standard_deviation_of_their_initial_state_shifts_in_PBEsol_eV": 0.08, "slope_of_the_layer's_initial_state_shifts_along_z_in_PBEsol_eV_per_nm": -0.06, "part of the line that is screening by the other layers, in the continuum model, eV": 0.04}], "the_same_atoms_in_the_clean_stack": [{"atom": "C181", "place": "0.5 Å into the amorphous SiO₂ from interface 1", "bonds_angstrom": {"H182": 1.084, "Si176": 1.997, "Si179": 2.002, "Si178": 2.006}, "iao_charge": -0.77, "C 1s shift, eV": {"HSE06": 0.41, "r²SCAN": 0.41, "PBEsol": 0.33}, "parts_of_PBEsol's_shift_eV": {"initial_state": 0.5, "final_state": -0.17}}, {"atom": "C162", "place": "1.9 Å into the 4H-SiC from interface 1", "bonds_angstrom": {"Si147": 1.723, "Si178": 1.833, "Si179": 1.835, "Si176": 1.839}, "iao_charge": -1.14, "C 1s shift, eV": {"HSE06": -1.37, "r²SCAN": -1.34, "PBEsol": -1.27}, "parts_of_PBEsol's_shift_eV": {"initial_state": -1.47, "final_state": 0.2}}], "with_the_defect": [{"charge": "+2", "net_spin_moment_mu_B": 0, "Fermi levels at which our DFT code's HSE06 has it lowest of the charges that stayed at the defect, in eV over the valence edge of 4H-SiC where that layer comes nearest, in a gap of 3.13 eV": [0.0, 0.71], "place": "0.5 Å into the amorphous SiO₂ from interface 1", "new_bonds_angstrom": {"C162–C181": 1.68}, "broken_bonds_angstrom": {"Si179–C181": 2.8}, "atoms_with_a_hole": [{"atom": "C181", "which": "0.5 Å from the defect's centre", "place": "0.1 Å into the amorphous SiO₂ from interface 1", "bonds_angstrom": {"H182": 1.091, "C162": 1.684, "Si176": 1.856, "Si178": 1.858}, "iao_charge": -0.62, "C 1s shift, eV": {"HSE06": 2.88, "r²SCAN": 2.84, "PBEsol": 2.62}, "parts_of_PBEsol's_shift_eV": {"initial_state": 2.63, "final_state": -0.01}, "change_eV": {"HSE06": 2.47, "r²SCAN": 2.42, "PBEsol": 2.28}, "parts_of_PBEsol's_change_eV": {"initial_state": 2.13, "final_state": 0.15}}, {"atom": "C162", "which": "2.0 Å from the defect's centre", "place": "1.5 Å into the 4H-SiC from interface 1", "bonds_angstrom": {"C181": 1.684, "Si179": 1.794, "Si147": 1.897, "Si178": 1.914, "Si176": 1.924}, "iao_charge": -0.95, "C 1s shift, eV": {"HSE06": 2.15, "r²SCAN": 2.16, "PBEsol": 2.08}, "parts_of_PBEsol's_shift_eV": {"initial_state": 2.0, "final_state": 0.08}, "change_eV": {"HSE06": 3.53, "r²SCAN": 3.5, "PBEsol": 3.35}, "parts_of_PBEsol's_change_eV": {"initial_state": 3.48, "final_state": -0.13}}], "near_atoms_angstrom": {"C181": [-0.11, -0.4, -0.36], "H182": [0.11, 0.4, 0.36], "C162": [0.01, 0.11, -1.96], "Si178": [1.22, -1.24, -1.35], "Si176": [-1.7, -0.51, -1.32], "Si179": [0.45, 1.85, -1.93], "O259": [1.58, 1.78, 2.26], "O229": [3.18, 0.97, 0.33], "O222": [-2.36, 2.35, 0.32], "O251": [0.81, -2.35, 2.34], "O243": [-0.68, -3.41, 0.41], "O253": [-0.9, -0.74, 3.32], "C164": [2.94, -0.73, -1.8], "C159": [-2.96, 0.75, -1.84], "C158": [-2.18, -2.22, -1.76], "C161": [0.8, -2.93, -1.9], "Si173": [-0.86, -3.44, -1.2], "Si201": [2.87, 2.18, 1.35], "Si147": [-0.03, -0.03, -3.85]}, "PBEsol's initial-state changes of the near atoms' lines, with no hole, eV": {"C181 1s": 2.13, "C162 1s": 3.48, "Si178 2p": 1.57, "Si176 2p": 1.59, "Si179 2p": 1.9, "O259 1s": 0.75, "O229 1s": 0.92, "O222 1s": 0.93, "O251 1s": 0.63, "O243 1s": 0.8, "O253 1s": 0.5, "C164 1s": 1.16, "C159 1s": 1.15, "C158 1s": 0.87, "C161 1s": 0.89, "Si173 2p": 0.9, "Si201 2p": 0.75, "Si147 2p": 2.32}}], "agreement_of_the_functionals_on_the_changes": {"margin": 0.1, "all methods": {"on_each_atom's_sign": {"agree": 2, "disagree": 0}, "on_each_pair's_order": {"agree": 1, "disagree": 0}}, "r²SCAN against HSE06": {"on_each_atom's_sign": {"agree": 2, "disagree": 0}, "on_each_pair's_order": {"agree": 1, "disagree": 0}, "mean_difference": -0.04, "mean_absolute_difference_as_percent_of_the_mean_size": 1.3, "mean_absolute_difference_in_changes_between_atoms_as_percent_of_their_mean_size": 1.9}, "PBEsol against HSE06": {"on_each_atom's_sign": {"agree": 2, "disagree": 0}, "on_each_pair's_order": {"agree": 1, "disagree": 0}, "mean_difference": -0.185, "mean_absolute_difference_as_percent_of_the_mean_size": 6.2, "mean_absolute_difference_in_changes_between_atoms_as_percent_of_their_mean_size": 0.9}}, "median minutes for one hole on 32 CPUs, with each functional starting from the last one's orbitals": {"PBEsol": 3.4, "r²SCAN": 4.6, "HSE06": 19.0}, "run_times": ["single points of the ground state in VASP, in PBEsol, then r²SCAN, then HSE06, 2 runs (280 atoms): 1,811 to 1,971 s each on 32 vCPUs (AMD EPYC).", "single points with a core hole in VASP, in PBEsol, then r²SCAN, then HSE06, 5 runs (280 atoms): 1,503 to 2,043 s each on 32 vCPUs (AMD EPYC, Intel Xeon).", "single points with a core hole and no empty bands in VASP, from PBEsol's ground state, in PBEsol (280 atoms): 265 s on 32 vCPUs (AMD EPYC)."]}